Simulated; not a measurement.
{"formula": "ScP5", "space_group": "P2_1/m", "property": "infrared spectrum", "method": {"name": "r²SCAN, from the harmonic vibrations at Γ and the Born charges", "program": "dft", "known_error": "In our tests of r²SCAN on 200 measured infrared and Raman lines of 41 crystals, half of the frequencies were within 1.6% and nine in ten within 7%, soft ones worst, but no intensity was compared with a measurement."}, "notes": ["By symmetry, the optical modes are 10Ag + 8Bg, seen in Raman spectra alone; and 7Au + 8Bu, seen in infrared spectra alone.", "Only a few kinds of bond are examined in naming a mode's motion, so it may also stretch others.", "The lines are at their harmonic, transverse frequencies. Stability away from Γ wasn't calculated. Intensities are areas, averaged over directions and for a mole of the formula as it's written. A relative one has the largest as 100, and is null where symmetry forbids the line. Brackets give the direction of the field that is absorbed. Only the main shares of the kinetic energy are given."], "caution": "The crystal's structure or ground state is in some doubt; see the notes after the results.", "values": {"infrared_active_lines": 15, "strongest_line_cm-1": 253, "its_intensity_km_per_mol": 212, "total_intensity_km_per_mol": 794, "highest_polar_longitudinal_frequency_cm-1": 488, "lines": [{"frequency_cm-1": 119, "symmetry": "Au (∥ b)", "relative_intensity": 2, "raman_active": false, "kinetic_energy": "P 100%"}, {"frequency_cm-1": 132, "symmetry": "Ag", "relative_intensity": null, "raman_active": true, "kinetic_energy": "P 62%, Sc 38%"}, {"frequency_cm-1": 141, "symmetry": "Au (∥ b)", "relative_intensity": 0, "raman_active": false, "kinetic_energy": "P 100%"}, {"frequency_cm-1": 147, "symmetry": "Ag", "relative_intensity": null, "raman_active": true, "kinetic_energy": "Sc 75%, P 25%"}, {"frequency_cm-1": 165, "symmetry": "Ag", "relative_intensity": null, "raman_active": true, "kinetic_energy": "P 77%, Sc 23%"}, {"frequency_cm-1": 171, "symmetry": "Bu (⊥ b)", "relative_intensity": 0, "raman_active": false, "kinetic_energy": "P 96%"}, {"frequency_cm-1": 180, "symmetry": "Au (∥ b)", "relative_intensity": 0, "raman_active": false, "kinetic_energy": "P 78%, Sc 22%"}, {"frequency_cm-1": 180, "symmetry": "Bu (⊥ b)", "relative_intensity": 76, "raman_active": false, "kinetic_energy": "Sc 66%, P 34%"}, {"frequency_cm-1": 191, "symmetry": "Bu (⊥ b)", "relative_intensity": 3, "raman_active": false, "kinetic_energy": "P 92%"}, {"frequency_cm-1": 206, "symmetry": "Bg", "relative_intensity": null, "raman_active": true, "kinetic_energy": "Sc 57%, P 43%"}, {"frequency_cm-1": 216, "symmetry": "Bg", "relative_intensity": null, "raman_active": true, "kinetic_energy": "P 64%, Sc 36%"}, {"frequency_cm-1": 216, "symmetry": "Au (∥ b)", "relative_intensity": 11, "raman_active": false, "kinetic_energy": "P 100%"}, {"frequency_cm-1": 244, "symmetry": "Bu (⊥ b)", "relative_intensity": 20, "raman_active": false, "kinetic_energy": "P 60%, Sc 40%"}, {"frequency_cm-1": 248, "symmetry": "Ag", "relative_intensity": null, "raman_active": true, "kinetic_energy": "P 69%, Sc 31%"}, {"frequency_cm-1": 253, "symmetry": "Au (∥ b)", "relative_intensity": 100, "raman_active": false, "kinetic_energy": "Sc 55%, P 45%"}, {"frequency_cm-1": 255, "symmetry": "Bg", "relative_intensity": null, "raman_active": true, "kinetic_energy": "P 96%"}, {"frequency_cm-1": 258, "symmetry": "Bu (⊥ b)", "relative_intensity": 6, "raman_active": false, "kinetic_energy": "P 91%"}, {"frequency_cm-1": 279, "symmetry": "Ag", "relative_intensity": null, "raman_active": true, "kinetic_energy": "P 87%"}, {"frequency_cm-1": 289, "symmetry": "Bu (⊥ b)", "relative_intensity": 48, "raman_active": false, "kinetic_energy": "P 72%, Sc 28%"}, {"frequency_cm-1": 294, "symmetry": "Bg", "relative_intensity": null, "raman_active": true, "kinetic_energy": "P 99%"}, {"frequency_cm-1": 309, "symmetry": "Ag", "relative_intensity": null, "raman_active": true, "kinetic_energy": "P 80%, Sc 20%"}, {"frequency_cm-1": 411, "symmetry": "Bg", "relative_intensity": null, "raman_active": true, "kinetic_energy": "P 99%", "motion": "stretches P–P"}, {"frequency_cm-1": 432, "symmetry": "Au (∥ b)", "relative_intensity": 34, "raman_active": false, "kinetic_energy": "P 100%", "motion": "stretches P–P"}, {"frequency_cm-1": 438, "symmetry": "Bg", "relative_intensity": null, "raman_active": true, "kinetic_energy": "P 100%", "motion": "stretches P–P"}, {"frequency_cm-1": 442, "symmetry": "Ag", "relative_intensity": null, "raman_active": true, "kinetic_energy": "P 100%", "motion": "stretches P–P"}, {"frequency_cm-1": 446, "symmetry": "Bu (⊥ b)", "relative_intensity": 5, "raman_active": false, "kinetic_energy": "P 100%", "motion": "stretches P–P"}, {"frequency_cm-1": 449, "symmetry": "Ag", "relative_intensity": null, "raman_active": true, "kinetic_energy": "P 99%", "motion": "stretches P–P"}, {"frequency_cm-1": 469, "symmetry": "Bg", "relative_intensity": null, "raman_active": true, "kinetic_energy": "P 100%", "motion": "stretches P–P"}, {"frequency_cm-1": 473, "symmetry": "Au (∥ b)", "relative_intensity": 3, "raman_active": false, "kinetic_energy": "P 100%", "motion": "stretches P–P"}, {"frequency_cm-1": 483, "symmetry": "Bu (⊥ b)", "relative_intensity": 66, "raman_active": false, "kinetic_energy": "P 100%", "motion": "stretches P–P"}, {"frequency_cm-1": 487, "symmetry": "Ag", "relative_intensity": null, "raman_active": true, "kinetic_energy": "P 100%", "motion": "stretches P–P"}, {"frequency_cm-1": 492, "symmetry": "Bg", "relative_intensity": null, "raman_active": true, "kinetic_energy": "P 100%", "motion": "stretches P–P"}, {"frequency_cm-1": 511, "symmetry": "Ag", "relative_intensity": null, "raman_active": true, "kinetic_energy": "P 100%", "motion": "stretches P–P"}]}, "structure": {"cell": {"a": 4.824, "b": 9.172, "c": 5.213, "beta": 103.18}, "sites": [["Sc", "2e", -0.0054, 0.25, 0.3465], ["P", "2e", 0.2624, 0.25, 0.8835], ["P", "4f", 0.2778, 0.5273, 0.4045], ["P", "4f", 0.3825, 0.5949, 0.04]], "relaxed_in": "r²SCAN", "starting_structure": "a calculated one, made by putting other elements into a structure from the Materials Project or the Crystallography Open Database and relaxing it with the learned potential PET-OMat"}, "ground_state": {"method": "r²SCAN", "program": "dft", "energy_above_hull_meV_per_atom": 44, "magnetic_order": "none"}, "notes_on_the_results": {"notes": ["The Born charges, as means over directions and each element's atoms, are 2.29 for Sc and −0.46 for P. A line's dipole needn't follow from the mean Born charges, since their principal values run from 1.78 to 2.72 for Sc and from −1.45 to 0.95 for P.", "The remaining notes are on the crystal's structure and ground state.", "In r²SCAN, a gap as narrow as this crystal's is often half the real one, or less."]}, "run_times": {"this_property": ["r²SCAN DFPT Γ-point phonons, permittivity and Born charges with their ground state (12 atoms, 100 k-points, further k-points of its own for the field's response): 58 s on 16 vCPUs (AMD EPYC)."]}}